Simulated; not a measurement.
{"formula": "SnO2", "space_group": "Pa-3", "property": "point defect", "of": {"defect": "interstitial O"}, "method": {"name": "HSE06 supercell at one k-point, with the atoms held where r²SCAN left them after a search in PBEsol, and corrected for its size", "program": "VASP 6.6.1, with our DFT code for the band gap and the permittivities, and pydefect 0.10.1 for the correction"}, "notes": ["VASP then ran HSE06 on three of the defect's structures and on the perfect cell, with the atoms held. Those are the states that were stable in r²SCAN or might become so, and the hybrid hasn't tested any other charge. The valence-band top is the perfect cell's highest level, moved by r²SCAN's step from its k-point to the true top, and the gap of 2.6 eV is HSE06's by our DFT code. These values leave out spin–orbit coupling, which hardly changes the ground state's gap.", "Each charge's spin was chosen at a k-point that splits degenerate levels, and in PBEsol unless another came close there, so a higher one may be the true one. Only the nearest neighbours are listed, so longer bonds may be left out.", "The remaining notes are on the crystal's structure and ground state.", "The gap of an oxide of Zn, Cd, In or tetravalent Sn in r²SCAN is often half the real one."], "caution": "Some of these results are doubtful; see the notes after them.", "values": {"host_band_gap_eV": 2.57, "stable_charges": [2, 1, 0], "transition_levels": [{"charges": "+2/+1", "above_valence_band_eV": 0.67, "below_conduction_band_eV": 1.9}, {"charges": "+1/0", "above_valence_band_eV": 1.13, "below_conduction_band_eV": 1.43}]}, "structure": {"cell": {"a": 5.101}, "sites": [["Sn", "4a", 0, 0, 0], ["O", "8c", 0.3397, 0.3397, 0.3397]], "relaxed_in": "r²SCAN", "starting_structure": "a calculated one from the Materials Project"}, "ground_state": {"method": "r²SCAN", "program": "our DFT code", "energy_above_hull_meV_per_atom": 99, "magnetic_order": "none"}, "notes_on_the_results": {"notes": ["Charges from +2 to −2 were calculated, in a supercell of 96 atoms whose images lie 10.2 Å apart. There, at one mean-value k-point, away from Γ, VASP relaxed 15 defect structures with PBEsol, and then, with r²SCAN, the best at each charge that the defect held. A relaxation stops, often at its first step in the second functional, once it is predicted to gain under 4 meV more in the first or 8 meV in the second, and that gain is counted. One that runs out of steps may have up to 50 meV left. The size correction (after Kumagai and Oba) uses a static permittivity of 21.", "As the Fermi level rises through the gap, the defect's charge goes from +2 to +1, then 0. (+2/+1) lies 0.67 eV above the valence-band top and 1.90 eV below the conduction-band bottom. (+1/0) lies 1.13 eV above the valence-band top and 1.43 eV below the conduction-band bottom. No negative state was found to be stable in the gap.", "Counting from the valence-band top, the study from r²SCAN's energies, in the same gap, has (+2/+1) at 1.03 eV; (+1/0) at 1.32 eV.", "At a charge of 0, it has 1 O at 1.47 Å. At a charge of +1, with one unpaired electron and 75% of the atoms' spin on two O, it has 1 O at 1.38 Å. At a charge of +2, with two unpaired electrons and 59% of the atoms' spin on two O, it has 1 O at 1.33 Å.", "At a charge of 0, HSE06 leaves a force of 1.5 eV/Å, net of any in the perfect cell, on an atom, so that state might gain up to some tenths of an eV by relaxing.", "HSE06 often makes so wide a gap too narrow, by a few tenths of an eV or, in the widest, by over 2 eV, so levels may lie further from one edge or both than is given, and one just inside the true gap may be missed.", "The remaining notes are on the crystal's structure and ground state.", "The crystal lies 99 meV per atom above another structure of this formula, one from the Materials Project in space group P4_2/mnm."], "on_the_method": {"known_error": "This sort of defect wasn't checked systematically, but donors' levels deeper than 0.1 eV were 0.3 eV from measured ones on average, and anion vacancies' 0.5 eV."}}, "run_times": {"this_property": ["Our DFT code, r²SCAN single point (12 atoms, 5×5×5 k-mesh): 7 s on 4 vCPUs (Intel Xeon).", "Our DFT code, HSE06 single point with band energies (12 atoms, 5×5×5 k-mesh, bands at 1 k-point): 22 s on 16 vCPUs (Intel Xeon).", "Our DFT code, r²SCAN single point with band energies (12 atoms, 128 k-points, bands at 4 k-points): 6 s on 4 vCPUs (Intel Xeon).", "Our DFT code, r²SCAN DFPT Γ-point phonons, permittivity and Born charges with their ground state (12 atoms, 108 k-points, further k-points of its own for the field's response): 27 s on 16 vCPUs (AMD EPYC).", "pydefect, finite-size charge corrections, 17 runs: 2 to 3 s each on 4 vCPUs, summing to 38 s.", "Its runs, timed or not, include those on the perfect crystal, and the semilocal search for the defect's structures."]}}